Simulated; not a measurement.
{"formula": "CaRh4As12", "space_group": "Im-3", "property": "electric field gradients and quadrupole couplings", "method": {"name": "r²SCAN", "program": "dft", "known_error": "In our tests on 74 crystals, 83 quadrupole couplings of various elements lay typically 10% from the measured ones, and within 25% four times in five, though small ones can be far off."}, "notes": ["The gradients are for atoms at rest. Vzz is the tensor's principal value of largest size. A coupling is the size of eQVzz/h, for the isotope's tabulated quadrupole moment Q (Stone, IAEA, INDC(NDS)-0833, 2021)."], "caution": "Some of these results are doubtful; see the notes after them.", "values": {"sites": {"Ca": {"Vzz_1e21_V_per_m2": 0.0}, "Rh": {"Vzz_1e21_V_per_m2": -1.01, "asymmetry": 0.0}, "As": {"Vzz_1e21_V_per_m2": -11.7, "asymmetry": 0.39, "Vzz_axis": "along ⟨100⟩", "isotope": "75As", "quadrupole_coupling_size_MHz": 87.7, "highest_NQR_line_MHz": 45.0}}}, "structure": {"cell": {"a": 8.583}, "sites": [["Ca", "2a", 0, 0, 0], ["Rh", "8c", 0.25, 0.25, 0.25], ["As", "24g", 0, 0.1464, 0.3472]], "relaxed_in": "r²SCAN", "starting_structure": "a calculated one from the Alexandria database"}, "ground_state": {"method": "r²SCAN", "program": "dft", "energy_above_hull_meV_per_atom": 62, "magnetic_order": "none"}, "notes_on_the_results": {"notes": ["By Löwdin's projections, As's p orbital along the axis of Vzz holds 1.23 electrons, and the two across it 1.06 each on average. These counts move charge from anions to cations, so they compare only between sites with like neighbours, and to about 0.03 electron. In our tests an imbalance of under 0.2 electron followed the gradient poorly.", "At Rh, a coarser mesh of k-points may change the gradient by up to a quarter, or by 0.04 × 10²¹ V/m² where it is small."]}, "run_times": {"this_property": ["r²SCAN single point with electric field gradients (17 atoms, 9×9×9 k-mesh): 13 s on 16 vCPUs (AMD EPYC).", "r²SCAN single point with electric field gradients (17 atoms, 256 k-points): 38 s on 4 vCPUs (Intel Xeon).", "r²SCAN single point (17 atoms, 256 k-points): 60 s on 4 vCPUs (Intel Xeon).", "Together these used 10 vCPU-minutes."]}}